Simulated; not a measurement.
{"formula": "VNi3", "space_group": "I4/mmm", "property": "core-level shift in X-ray photoemission", "of": {"line": "V 2p", "reference": "vanadium, in space group 229"}, "method": {"name": "r²SCAN without spin–orbit coupling, with a core electron lifted to the Fermi level on one atom in a supercell of 64 atoms, and the valence electrons relaxed (ΔSCF). Our own script subtracts the reference crystal's result", "program": "VASP 6.6.1", "known_error": "In our tests on 43 lines of metals it missed the measured shifts by 0.3 eV on average, and Pd's and Pt's in intermetallics were about 0.6 too high."}, "notes": ["A positive shift is a higher binding energy than the reference's. The initial-state part is from the level's depth in the ground state, and the screening part is positive where the hole is screened less well than in the reference. Satellites, vibrations and surfaces are left out.", "The level's depth is from the crystal's own cell, and the screening part from two runs of the supercell with the same settings, with the hole and without. There the hole's atom is a species of its own, and the others may have softer PAW files.", "The reference was calculated at its measured structure."], "structure": {"cell": {"a": 3.49, "c": 7.131}, "sites": [["V", "2a", 0, 0, 0], ["Ni", "2b", 0, 0, 0.5], ["Ni", "4d", 0, 0.5, 0.25]], "relaxed_in": "r²SCAN", "starting_structure": "a measured one from the Crystallography Open Database"}, "values": {"binding_energy_from_the_fermi_level_eV": 513.26, "binding_energy_shift_eV": 1.16, "initial_state_part_eV": 1.24, "screening_part_eV": -0.09, "counted_from": "the Fermi level", "reference_counted_from": "the Fermi level"}, "ground_state": {"method": "r²SCAN", "program": "our DFT code", "energy_above_hull_meV_per_atom": 0, "magnetic_order": "none"}, "run_times": {"this_property": ["VASP, r²SCAN ground state with its core levels, 2 runs: 14 s (1 atom, 25×25×25 k-mesh) and 81 s (4 atoms, 4,800 k-points) on 16 vCPUs.", "VASP, r²SCAN ΔSCF core-level binding energy from a ground state and a core-hole run, 2 runs: 2.9 min (27 atoms, 4×4×4 k-mesh) and 50 min (64 atoms, 75 k-points) on 16 vCPUs (AMD EPYC).", "Together these used 14 vCPU-hours.", "Its runs, timed or not, include those on its reference."]}}